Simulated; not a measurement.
{"formula": "Ag2MgSiS4", "space_group": "I-42m", "property": "Seebeck coefficient against doping and temperature", "of": {"carriers": "holes"}, "method": {"name": "Boltzmann equation at a constant relaxation time, on r²SCAN's bands with spin–orbit coupling", "program": "The DFT code and BoltzTraP2 26.3.1", "known_error": "In our only tests with gaps over 1 eV in r²SCAN, on three oxides and TiCoSb, whose gaps reach 2.2 eV, it fell short of all 14 measured coefficients, typically by a third."}, "notes": ["BoltzTraP2 interpolated the bands from 168 k-points that symmetry leaves distinct, and misses further points near the edges by about 1 meV.", "Each mass is that of one parabolic band with as many holes and the same conductivity or Seebeck coefficient.", "While one sign of carrier conducts, the coefficient depends on how the relaxation time changes with energy, and not on its length. The second set of values has scattering in proportion to the density of states, which in doped crystals missed measurements by more, nearly always falling short, and sometimes had the wrong sign.", "Doping only moves the Fermi level in the static crystal's bands, which is crude at 10²¹ per cm³. Phonon drag and polarons are left out, and whether the crystal can be so doped or so heated isn't calculated.", "The remaining notes are on the crystal's structure and ground state.", "r²SCAN puts Cu's and Ag's filled d levels too high, so such a compound's gap is typically 0.6 to 1.1 eV too narrow, and can close."], "caution": "Some of these results are doubtful; see the notes after them.", "structure": {"cell": {"a": 5.467, "c": 11.603}, "sites": [["Ag", "4d", 0, 0.5, 0.25], ["Mg", "2a", 0, 0, 0], ["Si", "2b", 0, 0, 0.5], ["S", "8i", 0.2238, 0.2238, 0.3916]], "relaxed_in": "r²SCAN", "starting_structure": "a calculated one, made by putting other elements into a structure from the Materials Project or the Crystallography Open Database and relaxing it with the learned potential PET-OMat"}, "values": {"net_doping_per_cm3": [1e+18, 1e+19, 1e+20, 1e+21], "seebeck_coefficient_microvolt_per_K": {"300 K": [621, 423, 229, 94], "600 K": [725, 527, 332, 158], "900 K": [780, 582, 385, 196]}, "seebeck_coefficient_with_scattering_by_density_of_states_microvolt_per_K": {"300 K": [581, 383, 187, 16], "600 K": [655, 457, 260, 80], "900 K": [714, 515, 318, 135]}, "seebeck_coefficient_by_axis_microvolt_per_K": {"a": {"300 K": [617, 419, 224, 83], "600 K": [714, 516, 321, 147], "900 K": [771, 572, 375, 188]}, "c": {"300 K": [800, 605, 425, 186], "600 K": [844, 646, 444, 225], "900 K": [846, 648, 448, 241]}}, "conductivity_over_relaxation_time_1e18_per_ohm_m_s": {"300 K": [0.019, 0.19, 1.8, 15], "600 K": [0.015, 0.15, 1.5, 13], "900 K": [0.012, 0.12, 1.2, 11]}, "conductivity_over_relaxation_time_by_axis_1e18_per_ohm_m_s": {"a": {"300 K": [0.028, 0.28, 2.7, 20], "600 K": [0.021, 0.21, 2.0, 17], "900 K": [0.016, 0.16, 1.5, 13]}, "c": {"300 K": [0.0013, 0.013, 0.14, 4.9], "600 K": [0.0038, 0.038, 0.4, 5.2], "900 K": [0.0046, 0.046, 0.47, 5.0]}}, "fermi_level_below_the_valence_band_top_eV": {"300 K": [-0.13, -0.07, 0.0, 0.11], "600 K": [-0.32, -0.2, -0.07, 0.07], "900 K": [-0.53, -0.35, -0.17, 0.03]}, "conductivity_mass_in_electron_masses": {"300 K": [1.5, 1.5, 1.5, 1.9], "600 K": [1.9, 1.9, 1.9, 2.2], "900 K": [2.4, 2.4, 2.4, 2.7]}, "seebeck_mass_in_electron_masses": {"300 K": [2.7, 2.7, 2.6, 3.3], "600 K": [3.0, 3.0, 3.0, 3.3], "900 K": [3.1, 3.1, 3.1, 3.1]}, "highest_power_factor_over_relaxation_time_1e10_W_per_m_K2_s": {"300 K": 13, "600 K": 32, "900 K": 41}, "doping_at_that_power_factor_per_cm3": {"300 K": 1e+21, "600 K": 1e+21, "900 K": 1e+21}, "seebeck_coefficient_at_that_power_factor_microvolt_per_K": {"300 K": 94, "600 K": 158, "900 K": 196}, "with_a_coefficient_of_at_least_100_microvolt_per_K": {"highest_power_factor_over_relaxation_time_1e10_W_per_m_K2_s": {"300 K": 12}, "doping_at_that_power_factor_per_cm3": {"300 K": 8e+20}, "seebeck_coefficient_at_that_power_factor_microvolt_per_K": {"300 K": 100}}, "gap_of_these_bands_eV": 1.98}, "ground_state": {"method": "r²SCAN", "program": "dft", "energy_above_hull_meV_per_atom": 29, "magnetic_order": "none"}, "notes_on_the_results": {"notes": ["The bands have a gap of 1.98 eV, against a gap of 1.98 eV without spin–orbit coupling.", "Within 0.3 eV of their top, the valence bands have maxima at the zone-boundary point k = (0.5, 0.5, 0) (one valley), at Γ (one valley, 0.07 eV lower), at Γ (one valley, 0.11 eV lower), at a point near k = (0.57, 0, 0.01) (4 valleys, in one spin–orbit branch, 0.13 eV lower) and further off at other points. Here k is in the reciprocal axes of the conventional cell. Valleys with a barrier of under 15 meV between them count as one. Where the coupling parts the spins, a valley that is named for a point may lie beside it.", "The values without an axis are for grains of all orientations side by side. It can conduct under 5% as well along c as it does at best, so the coefficient there is of little use.", "The highest power factor is sought among the dopings of 10¹⁷ to 10²¹ per cm³ that give the coefficient the carriers' own sign, and leave the Fermi level within 0.5 eV of the gap. At 300, 600 and 900 K it is still rising at one of those limits. At 300 K its coefficient is under 100 μV/K in size, so the carriers' own conduction of heat would leave a poor thermoelectric."]}, "run_times": {"this_property": ["r²SCAN+SOC single point with band energies, 3 runs (8 atoms, 75 k-points): from 9 s (bands at 30 k-points) to 28 s (bands at 138 k-points) on 16 vCPUs (Intel Xeon), summing to 47 s.", "BoltzTraP2, band interpolation and Boltzmann transport (8 atoms, 10 bands, 168 irreducible k-points): 4 s on 4 vCPUs (AMD EPYC).", "BoltzTraP2, band interpolation and search for valleys (8 atoms, 10 bands, 168 irreducible k-points): 2 s on 4 vCPUs (AMD EPYC).", "Together these used 13 vCPU-minutes."]}}